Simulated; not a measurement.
{"formula": "YH3", "space_group": "P-3c1", "property": "spin–orbit splittings at the band edges", "method": {"name": "r²SCAN with spin–orbit coupling", "program": "dft", "known_error": "In our tests on 11 semiconductors with no atom heavier than tellurium, r²SCAN's split-off energies were typically 5% under the measured ones (in Carrier and Wei, arXiv:cond-mat/0403409), while its gaps are usually too narrow, and its spin splittings have had only one test against measurement (Sakano et al., arXiv:1205.3005)."}, "notes": ["The bands, and so the gap, were made self-consistent with spin–orbit coupling, with no atom moved.", "The crystal has an inversion, which with time reversal keeps every level twofold, so no band's spins are split."], "caution": "The crystal's structure or ground state is in some doubt; see the notes after the results.", "structure": {"cell": {"a": 6.333, "c": 6.608}, "sites": [["Y", "6f", 0.3374, 0, 0.25], ["H", "2a", 0, 0, 0.25], ["H", "4d", "1/3", "2/3", 0.1887], ["H", "12g", 0.0315, 0.3526, 0.9091]], "relaxed_in": "r²SCAN", "starting_structure": "a measured one, of the deuterated compound, from the Crystallography Open Database"}, "values": {"r²SCAN_gap_without_the_coupling_eV": 0.07, "r²SCAN_gap_with_the_coupling_eV": 0.07, "valence_top_at": "Γ", "conduction_bottom_at": "Γ", "valence_spin_splitting_meV": 0, "valence_spin_splitting_coefficient_α_eV_Å": 0, "conduction_spin_splitting_meV": 0, "conduction_spin_splitting_coefficient_α_eV_Å": 0}, "measured": ["Measured: band gap 2.6 eV (hexagonal).", "Measured: band gap 2.45 eV.", "Measured: optical gap 2.63 eV (hexagonal)."], "ground_state": {"method": "r²SCAN", "program": "dft", "energy_above_hull_meV_per_atom": 0, "magnetic_order": "none"}, "notes_on_the_results": {"notes": ["Without the coupling, neither edge is a threefold level that lies clear of the other bands, so no split-off energy is given.", "The remaining notes are on the crystal's structure and ground state.", "In r²SCAN, a gap as narrow as this crystal's is often half the real one, or less."]}, "run_times": {"this_property": ["r²SCAN+SOC single point with band energies (24 atoms, 135 k-points, with a search for the band edges over many further k-points): 10 s on 16 vCPUs (AMD EPYC)."]}}